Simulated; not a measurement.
{"guest": "N", "face": "W(100)", "about": "N on the face and between the atoms under it. That bears on whether it gathers at the face of a growing film of W, or is buried in it.", "coverage": "1 N atom in the cell, or 1.2 on each nm²", "method": "Plane-wave PAW DFT in VASP 6.6.1, with its usual datasets at 450 eV. rev-vdW-DF2 made the structures, from the proposals of the learned potential PET-MAD. RPBE, BEEF-vdW and r²SCAN+rVV10 are single points on those, with all lengths scaled to each one's own lattice. The face is an ideal one, in a small cell with no other defect, and energies are electronic unless they say otherwise. The slab is W56, 9.4 Å thick with its lowest 16 atoms held, in a cell of 0.81 nm² by 23 Å. Its k-mesh is 3×3 for structures and 4×4 shifted for energies, which are extrapolated from a Gaussian smearing of 0.2 eV, and have a dipole correction. The slab's runs have no spin, and each state was tested for a magnet from one start in rev-vdW-DF2. Against rev-vdW-DF2's, lengths are +0.8% in RPBE, +0.5% in BEEF-vdW, -0.1% in r²SCAN+rVV10. A depth is measured from the surface that a ball of radius 4 Å traces as it rolls over the film's nuclei. An atom is on the face where that is negative, shallow down to 2.15 Å, and deep from there to 4.3 Å.", "search": "PET-MAD relaxed 139 starts of the atom, on the face and under it, and found 11 minima that leave the other atoms on their sites. DFT relaxed the lowest few of each zone, and also started in up to three shallow holes where PET-MAD has no minimum. A zone's state is the lowest that ended there. Any structure in which whole planes of the film had slid was set aside, even if lower, since these values are for the unfaulted film. PET-MAD then tried 34 bands between near minima, and 48 pushes of the atom. A top is the highest saddle that DFT converged on the lowest route that was found between two states, and was followed down on both sides. A route may begin at any site on the face whose depth is less than −0.8 Å, since moves along the face are taken to be easier. A lower state or route may exist, and a hop this near the face needn't have the bulk's barrier. Last, as a test, each buried state with a film atom over 0.6 Å off its clean site was shaken at random, by about 0.08 Å an atom, and relaxed again. One such shake can miss an unstable state.", "known_errors": ["Our check against measurements, mostly quoted ones, had only lone atoms in pure metals, with no halogen and only two on a lattice site. It added the interstitials' zero-point energies. For the deepest H's energy against the enthalpy of solution in the bulk, in 14 cases (H), rev-vdW-DF2 was off by a mean 0.11 eV (24% of their mean size), and by 21% in the changes between them, which met our mark. The first figure is 42% in RPBE, 52% in BEEF-vdW and 23% in r²SCAN+rVV10. For the face's state against the deepest, beside the enthalpy of segregation, in 15 cases (C, S, Si and H), rev-vdW-DF2 was off by a mean 0.29 eV (23% of their mean size), and by 56% in the changes between them, which missed our mark. The first figure is 25% in RPBE, 25% in BEEF-vdW and 30% in r²SCAN+rVV10. Those on a lattice site were off by 0.70 eV (50%) and 0.75 eV (79%), against measurements that we had marked beforehand as weak.", "For the barriers against measured ones, most of which are of diffusion in the bulk and were set beside the inner hop's, in 15 cases (C, H, N and O), rev-vdW-DF2 was off by a mean 0.24 eV (18% of their mean size), and by 34% in the changes between them, which missed our mark. The first figure is 17% in RPBE, 19% in BEEF-vdW and 19% in r²SCAN+rVV10.", "In random samples, the differences between a case's states and tops moved by a mean 0.01 eV (1% of their mean size) and at most 0.10 eV, in 174 cases, with two more k-points each way in rev-vdW-DF2. Lone atoms' formation energies then moved by a mean 0.01 eV (1% of their mean size) and at most 0.14 eV, in 171 cases. The Bader charges' grid wasn't tested.", "Our DFT code, a second code with its own datasets, differed on the energies between states and tops by a mean 0.02 eV (1% of their mean size) and at most 0.14 eV, in 122 cases, and in r²SCAN+rVV10 by a mean 0.02 eV (1% of their mean size) and at most 0.15 eV, in 122 cases. It didn't repeat the formation energies.", "On lattice sites, a larger slab moved those differences in rev-vdW-DF2 by a mean 0.11 eV (13% of their mean size) and at most 0.53 eV, in 18 cases, and the formation energies by a mean 0.09 eV (5% of their mean size) and at most 0.59 eV, in 20 cases.", "Between the atoms, a larger slab moved those differences in rev-vdW-DF2 by a mean 0.08 eV (4% of their mean size) and at most 0.37 eV, in 9 cases, and the formation energies by a mean 0.05 eV (4% of their mean size) and at most 0.20 eV, in 9 cases.", "With three times the starts, on the same potential, 1 of 119 states and 1 of 15 tops were new or over 0.05 eV lower."], "states": {"on the face": {"formation_energy_eV": {"from": "NH3 less 3/2 H2, in the gas", "rev-vdW-DF2": -1.38, "RPBE": -0.82, "BEEF-vdW": -1.11, "r²SCAN+rVV10": -1.16, "range": "0.56 eV, 50% of their mean size", "signs": "agree"}, "in_rev-vdW-DF2": {"depth_Å": -1.11, "height_over_the_clean_face's_outermost_atoms_Å": 0.56, "nearest_neighbours_Å": {"W": [2.17, 2.18, 2.18, 2.18, 2.19]}, "bader_charge_e": -1.4, "largest_move_of_a_film_atom_Å": 0.4, "strain_energy_of_the_film_without_its_guests_on_the_structures_mesh_eV": 0.63, "wavenumbers_cm-1": "384 392 507", "it_and_its_neighbours_Å": "N 0.00 0.00 0.56; W 2.10 0.00 0.00; W -2.10 0.00 -0.01; W -0.04 -2.11 0.00; W -0.04 2.11 0.00; W 0.00 0.00 -1.63"}}, "shallow": {"formation_energy_eV": {"from": "NH3 less 3/2 H2, in the gas", "rev-vdW-DF2": 1.07, "RPBE": 1.74, "BEEF-vdW": 1.5, "r²SCAN+rVV10": 1.4, "range": "0.67 eV, 47% of their mean size", "signs": "agree"}, "energy_over_that_on_the_face_eV": {"rev-vdW-DF2": 2.44, "RPBE": 2.55, "BEEF-vdW": 2.61, "r²SCAN+rVV10": 2.57, "range": "0.17 eV, 7% of their mean size", "signs": "agree"}, "in_rev-vdW-DF2": {"depth_Å": 2.05, "height_over_the_clean_face's_outermost_atoms_Å": -2.8, "nearest_neighbours_Å": {"W": [1.99, 2.02, 2.2, 2.21, 2.21, 2.21]}, "bader_charge_e": -1.51, "largest_move_of_a_film_atom_Å": 0.66, "strain_energy_of_the_film_without_its_guests_on_the_structures_mesh_eV": 1.64, "wavenumbers_cm-1": "403 412 783", "it_and_its_neighbours_Å": "N 0.00 0.00 -2.80; W 0.01 0.00 -0.81; W 0.00 0.00 -4.82; W 2.19 0.00 -3.02; W -2.20 0.00 -3.03; W -0.01 -2.20 -3.03; W -0.01 2.20 -3.03"}}, "deep": {"formation_energy_eV": {"from": "NH3 less 3/2 H2, in the gas", "rev-vdW-DF2": 1.69, "RPBE": 2.27, "BEEF-vdW": 2.04, "r²SCAN+rVV10": 1.98, "range": "0.58 eV, 29% of their mean size", "signs": "agree"}, "energy_over_that_on_the_face_eV": {"rev-vdW-DF2": 3.06, "RPBE": 3.09, "BEEF-vdW": 3.14, "r²SCAN+rVV10": 3.14, "range": "0.08 eV, 3% of their mean size", "signs": "agree"}, "in_rev-vdW-DF2": {"depth_Å": 2.61, "height_over_the_clean_face's_outermost_atoms_Å": -3.14, "nearest_neighbours_Å": {"W": [1.94, 1.94, 2.15, 2.15, 2.26, 2.27]}, "bader_charge_e": -1.53, "largest_move_of_a_film_atom_Å": 0.34, "strain_energy_of_the_film_without_its_guests_on_the_structures_mesh_eV": 1.6, "wavenumbers_cm-1": "429 432 904", "it_and_its_neighbours_Å": "N 0.00 0.00 -3.14; W -1.38 -1.35 -3.01; W 1.38 1.35 -3.01; W -1.10 1.10 -4.63; W 1.10 -1.10 -4.63; W 1.06 -1.09 -1.46; W -1.06 1.09 -1.46"}}}, "barriers": {"rates": "By transition-state theory for one atom, at kT/h over the highest in free energy of the top and the two states, with no tunnelling or count of equivalent paths. Only that atom vibrates, harmonically and as in rev-vdW-DF2, with modes under 50 cm⁻¹ raised to that. At a top it has the two modes across its own motion.", "°C": [200, 300, 400], "from the face to the shallow state": {"route": "PET-MAD's route has 3 saddles, of which DFT tried the highest 2.", "inward": {"barrier_eV": {"rev-vdW-DF2": 4.51, "RPBE": 4.5, "BEEF-vdW": 4.57, "r²SCAN+rVV10": 4.79, "range": "0.29 eV, 6% of their mean size"}, "rev-vdW-DF2_zero_point_change_to_the_top_eV": 0.0, "rev-vdW-DF2_prefactor_at_300_°C_per_s": "5.1e+12", "log10_rate_constant_per_s": {"rev-vdW-DF2": [-35.4, -27.0, -21.1], "RPBE": [-35.3, -26.9, -21.0], "BEEF-vdW": [-36.0, -27.5, -21.5], "r²SCAN+rVV10": [-38.3, -29.4, -23.1], "range": [3.0, 2.5, 2.1]}}, "outward": {"barrier_eV": {"rev-vdW-DF2": 2.07, "RPBE": 1.95, "BEEF-vdW": 1.96, "r²SCAN+rVV10": 2.22, "range": "0.27 eV, 13% of their mean size"}, "rev-vdW-DF2_zero_point_change_to_the_top_eV": -0.02, "rev-vdW-DF2_prefactor_at_300_°C_per_s": "6.4e+12", "log10_rate_constant_per_s": {"rev-vdW-DF2": [-9.1, -5.2, -2.5], "RPBE": [-7.8, -4.2, -1.6], "BEEF-vdW": [-7.9, -4.3, -1.7], "r²SCAN+rVV10": [-10.7, -6.6, -3.7], "range": [2.9, 2.4, 2.1]}}, "top_in_rev-vdW-DF2": {"depth_Å": 1.65, "height_over_the_clean_face's_outermost_atoms_Å": -2.22, "nearest_neighbours_Å": {"W": [1.96, 1.96, 1.97, 1.97]}, "bader_charge_e": -1.42, "largest_move_of_a_film_atom_Å": 0.48, "strain_energy_of_the_film_without_its_guests_on_the_structures_mesh_eV": 2.28, "wavenumbers_cm-1": "615 724", "it_and_its_neighbours_Å": "N 0.00 0.00 -2.22; W -1.24 1.24 -3.10; W 1.24 -1.24 -3.10; W -1.17 -1.17 -1.15; W 1.17 1.17 -1.16"}, "minima_on_its_two_sides_in_rev-vdW-DF2": {"outer": {"is": "on the face", "depth_Å": -0.57, "eV_against_the_top_on_the_structures_mesh": -3.62}, "inner": {"is": "deep", "depth_Å": 2.61, "eV_against_the_top_on_the_structures_mesh": -1.38}}}, "from the shallow state to the deep state": {"route": "PET-MAD's route has 1 saddle. DFT tried the tops of 2 routes.", "inward": {"barrier_eV": {"rev-vdW-DF2": 1.4, "RPBE": 1.31, "BEEF-vdW": 1.33, "r²SCAN+rVV10": 1.5, "range": "0.19 eV, 14% of their mean size"}, "rev-vdW-DF2_zero_point_change_to_the_top_eV": -0.02, "rev-vdW-DF2_prefactor_at_300_°C_per_s": "6.6e+12", "log10_rate_constant_per_s": {"rev-vdW-DF2": [-1.9, 0.7, 2.5], "RPBE": [-1.0, 1.5, 3.2], "BEEF-vdW": [-1.2, 1.3, 3.0], "r²SCAN+rVV10": [-3.0, -0.3, 1.7], "range": [2.0, 1.8, 1.5]}}, "outward": {"barrier_eV": {"rev-vdW-DF2": 0.78, "RPBE": 0.77, "BEEF-vdW": 0.79, "r²SCAN+rVV10": 0.93, "range": "0.16 eV, 20% of their mean size"}, "rev-vdW-DF2_zero_point_change_to_the_top_eV": -0.03, "rev-vdW-DF2_prefactor_at_300_°C_per_s": "7.3e+12", "log10_rate_constant_per_s": {"rev-vdW-DF2": [4.8, 6.3, 7.3], "RPBE": [4.9, 6.3, 7.3], "BEEF-vdW": [4.7, 6.1, 7.2], "r²SCAN+rVV10": [3.2, 4.9, 6.1], "range": [1.7, 1.4, 1.2]}}, "top_in_rev-vdW-DF2": {"depth_Å": 2.11, "height_over_the_clean_face's_outermost_atoms_Å": -2.77, "nearest_neighbours_Å": {"W": [1.96, 1.96, 2.01, 2.13]}, "bader_charge_e": -1.42, "largest_move_of_a_film_atom_Å": 0.47, "strain_energy_of_the_film_without_its_guests_on_the_structures_mesh_eV": 1.85, "wavenumbers_cm-1": "551 762", "it_and_its_neighbours_Å": "N 0.00 0.00 -2.77; W 1.73 0.85 -3.08; W -0.85 -1.73 -3.08; W -0.68 0.68 -1.00; W -0.66 0.67 -4.68"}, "minima_on_its_two_sides_in_rev-vdW-DF2": {"outer": {"is": "shallow", "depth_Å": 2.05, "eV_against_the_top_on_the_structures_mesh": -1.37}, "inner": {"is": "deep", "depth_Å": 2.61, "eV_against_the_top_on_the_structures_mesh": -0.74}}}}, "run_times": ["rev-vdW-DF2 single points on a crystal at several volumes in VASP (1 atoms): 403 s on 16 vCPUs (AMD EPYC).", "RPBE single points on a crystal at several volumes in VASP (1 atoms): 21 s on 16 vCPUs (AMD EPYC).", "BEEF-vdW single points on a crystal at several volumes in VASP (1 atoms): 228 s on 16 vCPUs (Intel Xeon).", "r²SCAN+rVV10 single points on a crystal at several volumes in VASP (1 atoms): 94 s on 16 vCPUs (AMD EPYC).", "a search with the learned potential PET-MAD, 6 runs (56 to 57 atoms): 21 to 1,193 s each on 16 vCPUs (AMD EPYC, Intel Xeon).", "rev-vdW-DF2 relaxation of a slab in VASP, with the learned potential PET-MAD choosing the steps, 12 runs (56 to 57 atoms): 750 to 4,792 s each on 16 vCPUs (AMD EPYC, Intel Xeon).", "rev-vdW-DF2 single point on a slab in VASP, with Bader's charges by critic2, 6 runs (56 to 57 atoms): 825 to 958 s each on 16 vCPUs (AMD EPYC).", "RPBE, BEEF-vdW and r²SCAN+rVV10 single points on a slab in VASP, 6 runs (56 to 57 atoms): 2,901 to 5,873 s each on 16 vCPUs (AMD EPYC, Intel Xeon).", "rev-vdW-DF2 test for spin in VASP (56 atoms): 2,403 s on 16 vCPUs (AMD EPYC).", "rev-vdW-DF2 test for spin, force constants of a guest, and single point without it in VASP, 5 runs (57 atoms): 4,276 to 5,816 s each on 16 vCPUs (AMD EPYC).", "rev-vdW-DF2 search for a saddle in VASP, with the learned potential PET-MAD choosing the steps, 3 runs (57 atoms): 1,894 to 4,336 s each on 16 vCPUs (AMD EPYC, Intel Xeon).", "rev-vdW-DF2 relaxations from a saddle's two sides in VASP, with the learned potential PET-MAD choosing the steps, 2 runs (57 atoms): 6,322 to 7,961 s each on 16 vCPUs (AMD EPYC).", "rev-vdW-DF2 relaxation of a molecule, and its single points in four functionals, in VASP, 2 runs (2 to 4 atoms): 132 to 197 s each on 16 vCPUs (AMD EPYC, Intel Xeon)."]}